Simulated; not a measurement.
{"formula": "Tl2SeO4", "space_group": "Pnma", "property": "elastic stiffness", "method": {"name": "r²SCAN, from the stresses under strains of about 1% with the atoms relaxed, at 0 K", "program": "dft", "known_error": "In our tests of r²SCAN on semiconductors and insulators without moments, the bulk modulus was typically 6% from the measured one (167 crystals), and the shear modulus 4%, mostly too high (57)."}, "notes": ["The constants are the independent ones, in Voigt's notation, with x along a and y in the plane of a and b.", "The first three moduli are a polycrystal's, as Hill's means of Reuss's and Voigt's bounds, and they give the sound speeds and the Debye temperature. The hydrostatic bulk modulus is a single crystal's, in the limit of zero pressure. The minimum conductivity is Cahill's estimate of what vibrations alone would carry in the same solid fully disordered, at high temperature, and isn't the crystal's.", "An elastically stable crystal can still have unstable vibrations.", "The values leave out spin–orbit coupling.", "The remaining notes are on the crystal's structure and ground state.", "The gap in r²SCAN is typically 20 to 30% too narrow, by our tests.", "With spin–orbit coupling a gap in r²SCAN is usually too narrow, so it needn't be nearer the real one than the gap without."], "caution": "The crystal's structure or ground state is in some doubt; see the notes after the results.", "values": {"bulk_modulus_GPa": 24.3, "shear_modulus_GPa": 7.3, "young_modulus_GPa": 19.9, "poisson_ratio": 0.36, "elastically_stable": true, "elastic_constants_GPa": {"C11": 36.9, "C12": 18.5, "C13": 15.6, "C22": 42.9, "C23": 24.8, "C33": 28.4, "C44": 6.0, "C55": 6.7, "C66": 9.1}, "density_g_per_cm3": 6.92, "hydrostatic_bulk_modulus_GPa": 23.6, "bulk_modulus_bounds_GPa": [23.6, 25.1], "shear_modulus_bounds_GPa": [6.9, 7.6], "universal_anisotropy_index": 0.57, "bulk_over_shear_modulus": 3.34, "young_moduli_along_x_y_z_GPa": [27.2, 20.4, 13.2], "linear_compressibilities_along_x_y_z_per_TPa": [15.5, 2.41, 24.6], "longitudinal_sound_speed_km_per_s": 2.22, "transverse_sound_speed_km_per_s": 1.03, "mean_sound_speed_km_per_s": 1.16, "debye_temperature_K": 129, "minimum_lattice_thermal_conductivity_W_per_m_K": 0.33}, "measured": ["Measured: density 6.875 g/cm³ (orthorhombic, 298 K)."], "structure": {"cell": {"a": 8.008, "b": 5.873, "c": 11.26}, "sites": [["Tl", "4c", 0.0156, 0.25, 0.2226], ["Tl", "4c", 0.3251, 0.25, 0.9184], ["Se", "4c", 0.2932, 0.25, 0.5712], ["O", "4c", 0.2541, 0.25, 0.4265], ["O", "4c", 0.4951, 0.25, 0.5986], ["O", "8d", 0.2074, 0.0176, 0.6275]], "relaxed_in": "r²SCAN", "starting_structure": "a calculated one from the Materials Project"}, "ground_state": {"method": "r²SCAN", "program": "dft", "energy_above_hull_meV_per_atom": 0, "magnetic_order": "none"}, "notes_on_the_results": {"notes": ["The remaining notes are on the crystal's structure and ground state.", "The ground state's band edges weren't searched for again with spin–orbit coupling, so its gap with that may be too wide."]}, "run_times": {"this_property": ["r²SCAN relaxation in a fixed cell for the elastic constants, 7 runs (28 atoms, 36 k-points): from 10 s (1 step) to 74 s (7 steps) on 16 vCPUs, summing to 4.2 min."]}}